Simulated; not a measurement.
{"material": "Im-3m Fe(110) on P6₄22 TaSi₂(0001)", "family": "joints between two conductors", "design": {"substrate": "TaSi2", "film": "Fe", "fit": 1}, "method": "One abrupt interface between two stoichiometric slabs in vacuum, at 0 K, with the film strained to the substrate. Indices are on the axes of each space group's standard setting. Each crystal was relaxed beforehand in r²SCAN+rVV10 in VASP. The learned potential PET-MAD ranked its faces and endings, and with D3 chose the arrangement, and but for magnetic metals and some other magnets set the film's thinning and inner displacements and each slab's far face, which DFT holds as they are. r²SCAN+rVV10 in our DFT code (PAW, 480 eV, dipole correction) relaxed up to 6 Å on each side of the interface, and the same atoms of each slab alone, for up to three pairs of endings. The values are those of the pair with the highest work of separation less the cost of its two cuts, which is the potential's less what the bare slabs gain in DFT.", "check_against_measurements": {"summary": "The works were compared with published values for 30 pairs. The 6 pairs of solid elements, whose values rest on estimated surface energies, were 0.27 J/m² off (root mean square), but the 24 of a metal on a carbide, nitride or boride, mostly measured as liquid drops and then raised by 28% (the median by which the solid metals' calculated surface energies exceed their liquids' measured surface tensions), were 1.3 J/m² too high on average, and their differences hardly beat predicting none (1.15 against 1.26 J/m²). The work functions of 41 faces, nearly all of elements, were 0.31 eV off, and 0.11 eV too low on average. Works between other compounds, and the distance, are unchecked. About a fifth of the library was added after this comparison: most of its magnets, ordered alloys and semimetals, every crystal of over 24 atoms, and those with Pr, Nd or a noble gas.", "properties": {"work of separation": {"bar": "missed, with an error in a change of 1.18 J/m², against a bar of 0.45 and 1.44 for predicting no change", "least_change_taken_as_resolved": "1.45 J/m²"}, "contact potential": {"bar": "missed, with an error in a change of 0.41 eV, against a bar of 0.30 and 0.82 for predicting no change", "least_change_taken_as_resolved": "0.45 eV"}}}, "warnings": ["Nothing tests how far the two crystals would react in time, or whether this interface could be grown. Other faces, endings or oxygen contents can give very different values."], "substrate": {"formula": "TaSi2", "space_group": "P6_422", "lattice_lengths_A": [4.767, 4.767, 6.553], "face": "(0001)", "cells_in_the_ending": 1, "outer_planes_before_relaxing": "TaSi₂, TaSi₂ at 2.2 Å", "on_the_relaxed_bare_face": "each element's outermost atom lies at a depth of 0.0 Å for Si and 0.2 Å for Ta", "bare_work_function_eV": 4.28}, "film": {"formula": "Fe", "space_group": "Im-3m", "lattice_lengths_A": [2.855, 2.855, 2.855], "face": "(110)", "cells_in_the_ending": 1, "outer_planes_before_relaxing": "Fe, Fe at 2.0 Å", "note": "The lattice lengths are the unstrained crystal's, and the bare levels the strained film's.", "bare_work_function_eV": 4.92}, "fit": "10 cells of Fe(110) on 3 of TaSi₂(0001), with [1-13] along [11-20], in 59.0 Å² and 114 atoms; the film is strained by +2.2% and +0.2% in the plane and −1.3% along its normal", "values": {"work_of_separation_J_per_m2": 5.08, "shortest_distance_across_A": 2.36, "contact_potential_eV": 0.64}, "standard_errors": {}, "definitions": {"work_of_separation_J_per_m2": "The energy to part the interface into two relaxed slabs, with the film still strained.", "shortest_distance_across_A": "The shortest distance between an atom of the substrate and one of the film.", "contact_potential_eV": "The film's work function less the substrate's, on the bare faces that join."}, "search": ["the learned potential PET-MAD, with D3's dispersion, relaxed 32 placings, and has a work of separation of 6.18 J/m² for this one", "TaSi₂ ends, before relaxing and in one cell of its face, in TaSi₂, TaSi₂ at 2.2 Å", "the potential has no spin, and was given Cr in place of Fe", "in the search, ferromagnetic Fe kept its bulk's structure throughout"], "other_endings": [], "bonding": "shortest distance across 2.36 Å (Fe–Si, the film's atom first); contacts within 1.17 times their covalent radii and 0.7 Å of both atoms' shortest: Fe–Si 27.1 per nm² at 2.36–2.72 Å, Fe–Ta 13.5 per nm² at 2.56–2.73 Å", "structure": {"cell_A": [[4.767, 0.0, 0.0], [-2.384, 12.386, 0.0], [0.0, 0.0, 36.0]], "symbols": "Ta Si Si Ta Si Si Ta Si Si Ta Si Si Ta Si Si Ta Si Si Ta Si Si Ta Si Si Ta Si Si Ta Si Si Ta Si Si Ta Si Si Ta Si Si Ta Si Si Ta Si Si Ta Si Si Ta Si Si Ta Si Si Fe Fe Fe Fe Fe Fe Fe Fe Fe Fe Fe Fe Fe Fe Fe Fe Fe Fe Fe Fe Fe Fe Fe Fe Fe Fe Fe Fe Fe Fe Fe Fe Fe Fe Fe Fe Fe Fe Fe Fe Fe Fe Fe Fe Fe Fe Fe Fe Fe Fe Fe Fe Fe Fe Fe Fe Fe Fe Fe Fe", "substrate_atoms": 54, "positions_from_the_learned_potential_A": [[1.19, 2.06, 6.62], [3.54, 3.4, 6.52], [3.61, 0.73, 6.52], [2.38, 0.0, 8.72], [2.39, 2.82, 8.72], [-0.0, 1.31, 8.72], [3.58, 2.06, 10.88], [1.24, 3.47, 10.88], [1.14, 0.67, 10.89], [1.2, 2.06, 13.06], [3.53, 3.47, 13.06], [3.63, 0.66, 13.07], [-0.0, 12.38, 15.26], [2.4, 2.8, 15.23], [0.04, 1.3, 15.22], [3.68, 2.07, 17.35], [1.33, 3.47, 17.51], [1.27, 0.71, 17.55], [-1.19, 6.19, 6.62], [1.16, 7.53, 6.52], [1.22, 4.86, 6.52], [-0.0, 4.13, 8.72], [0.0, 6.95, 8.72], [2.38, 5.44, 8.72], [1.19, 6.19, 10.88], [-1.14, 7.59, 10.88], [3.52, 4.79, 10.89], [-1.19, 6.19, 13.05], [1.13, 7.6, 13.06], [1.25, 4.79, 13.06], [0.03, 4.12, 15.24], [-0.05, 6.97, 15.21], [2.43, 5.41, 15.21], [1.19, 6.19, 17.3], [-1.29, 7.56, 17.47], [3.67, 4.83, 17.47], [1.19, 10.32, 6.62], [-1.23, 11.66, 6.52], [-1.16, 8.99, 6.52], [2.38, 8.26, 8.72], [2.39, 11.07, 8.72], [-0.0, 9.56, 8.72], [-1.19, 10.32, 10.88], [1.24, 11.72, 10.88], [1.14, 8.92, 10.89], [1.18, 10.32, 13.06], [-1.25, 11.73, 13.07], [-1.15, 8.92, 13.06], [2.35, 8.26, 15.24], [2.34, 11.09, 15.22], [-0.02, 9.58, 15.24], [-1.3, 10.31, 17.35], [1.11, 11.68, 17.56], [1.05, 8.92, 17.51], [1.31, 0.62, 29.48], [2.38, 12.38, 27.49], [1.31, 0.62, 25.5], [2.38, 12.38, 23.51], [1.31, 0.62, 21.52], [2.38, 12.38, 19.53], [1.79, 3.09, 29.48], [0.48, 2.48, 27.49], [1.79, 3.09, 25.5], [0.48, 2.48, 23.51], [1.79, 3.09, 21.52], [0.48, 2.48, 19.53], [3.93, 1.86, 29.48], [2.62, 1.24, 27.49], [3.93, 1.86, 25.5], [2.62, 1.24, 23.51], [3.93, 1.86, 21.52], [2.62, 1.24, 19.53], [0.12, 6.81, 29.48], [3.58, 6.19, 27.49], [0.12, 6.81, 25.5], [3.58, 6.19, 23.51], [0.12, 6.81, 21.52], [3.58, 6.19, 19.53], [2.26, 5.57, 29.48], [0.95, 4.95, 27.49], [2.26, 5.57, 25.5], [0.95, 4.95, 23.51], [2.26, 5.57, 21.52], [0.95, 4.95, 19.53], [-0.36, 4.33, 29.48], [3.1, 3.71, 27.49], [-0.36, 4.33, 25.5], [3.1, 3.71, 23.51], [-0.36, 4.33, 21.52], [3.1, 3.71, 19.53], [0.6, 9.29, 29.48], [-0.72, 8.67, 27.49], [0.6, 9.29, 25.5], [-0.72, 8.67, 23.51], [0.6, 9.29, 21.52], [-0.72, 8.67, 19.53], [2.74, 8.05, 29.48], [1.43, 7.43, 27.49], [2.74, 8.05, 25.5], [1.43, 7.43, 23.51], [2.74, 8.05, 21.52], [1.43, 7.43, 19.53], [1.07, 11.76, 29.48], [-0.24, 11.15, 27.49], [1.07, 11.76, 25.5], [-0.24, 11.15, 23.51], [1.07, 11.76, 21.52], [-0.24, 11.15, 19.53], [-1.55, 10.53, 29.48], [1.91, 9.91, 27.49], [-1.55, 10.53, 25.5], [1.91, 9.91, 23.51], [-1.55, 10.53, 21.52], [1.91, 9.91, 19.53]], "relaxed_positions_A": [[1.19, 2.06, 6.62], [3.54, 3.4, 6.52], [3.61, 0.73, 6.52], [2.38, 0.0, 8.72], [2.39, 2.82, 8.72], [-0.0, 1.31, 8.72], [3.58, 2.06, 10.88], [1.24, 3.47, 10.88], [1.14, 0.67, 10.89], [1.2, 2.06, 13.08], [3.53, 3.47, 13.07], [3.63, 0.66, 13.08], [-0.0, 12.39, 15.29], [2.41, 2.82, 15.26], [0.01, 1.29, 15.26], [3.65, 2.07, 17.4], [1.29, 3.45, 17.54], [1.26, 0.73, 17.59], [-1.19, 6.19, 6.62], [1.16, 7.53, 6.52], [1.22, 4.86, 6.52], [-0.0, 4.13, 8.72], [0.0, 6.95, 8.72], [2.38, 5.44, 8.72], [1.19, 6.19, 10.88], [-1.14, 7.59, 10.88], [3.52, 4.79, 10.89], [-1.19, 6.19, 13.07], [1.13, 7.6, 13.07], [1.25, 4.79, 13.07], [0.03, 4.12, 15.26], [-0.02, 6.96, 15.26], [2.4, 5.42, 15.26], [1.19, 6.19, 17.38], [-1.26, 7.56, 17.48], [3.64, 4.82, 17.48], [1.19, 10.32, 6.62], [-1.23, 11.66, 6.52], [-1.16, 8.99, 6.52], [2.38, 8.26, 8.72], [2.39, 11.07, 8.72], [-0.0, 9.56, 8.72], [-1.19, 10.32, 10.88], [1.24, 11.72, 10.88], [1.14, 8.92, 10.89], [1.18, 10.32, 13.08], [-1.24, 11.72, 13.08], [-1.15, 8.92, 13.07], [2.35, 8.26, 15.26], [2.37, 11.1, 15.26], [-0.03, 9.56, 15.26], [-1.27, 10.31, 17.4], [1.13, 11.65, 17.59], [1.09, 8.94, 17.54], [1.31, 0.62, 29.49], [2.38, 12.38, 27.5], [1.31, 0.62, 25.51], [2.38, 12.38, 23.53], [1.29, 0.61, 21.53], [2.38, 12.38, 19.46], [1.79, 3.09, 29.49], [0.48, 2.47, 27.5], [1.79, 3.09, 25.51], [0.47, 2.47, 23.52], [1.76, 3.09, 21.52], [0.43, 2.45, 19.53], [3.93, 1.86, 29.49], [2.62, 1.24, 27.5], [3.93, 1.86, 25.51], [2.62, 1.24, 23.52], [3.92, 1.86, 21.52], [2.58, 1.21, 19.58], [0.12, 6.81, 29.49], [3.58, 6.19, 27.5], [0.12, 6.81, 25.51], [3.58, 6.19, 23.5], [0.12, 6.8, 21.5], [3.58, 6.19, 19.43], [2.26, 5.57, 29.49], [0.95, 4.95, 27.5], [2.26, 5.57, 25.51], [0.95, 4.95, 23.51], [2.26, 5.58, 21.5], [0.86, 4.9, 19.57], [-0.36, 4.33, 29.49], [3.1, 3.71, 27.5], [-0.36, 4.33, 25.51], [3.09, 3.72, 23.52], [-0.39, 4.32, 21.53], [3.01, 3.71, 19.49], [0.6, 9.29, 29.49], [-0.71, 8.67, 27.5], [0.6, 9.29, 25.51], [-0.71, 8.66, 23.52], [0.62, 9.29, 21.52], [-0.62, 8.68, 19.49], [2.74, 8.05, 29.49], [1.43, 7.43, 27.5], [2.74, 8.05, 25.51], [1.43, 7.43, 23.51], [2.78, 8.06, 21.53], [1.52, 7.48, 19.57], [1.07, 11.76, 29.49], [-0.24, 11.14, 27.5], [1.07, 11.76, 25.51], [-0.24, 11.14, 23.52], [1.09, 11.77, 21.53], [-0.2, 11.17, 19.58], [-1.55, 10.53, 29.49], [1.91, 9.91, 27.5], [-1.55, 10.53, 25.51], [1.91, 9.91, 23.52], [-1.53, 10.52, 21.52], [1.96, 9.93, 19.53]], "largest_force_eV_per_A": 0.053}, "run_times": ["structure search with the learned potential PET-MAD and D3 (114 atoms): 108 s on 16 vCPUs (AMD EPYC).", "r²SCAN+rVV10 relaxation of a slab in our DFT code, 3 runs (54 to 114 atoms): 54 to 2,797 s each on 16 vCPUs (AMD EPYC, Intel Xeon).", "r²SCAN+rVV10 single point of a slab in our DFT code (114 atoms): 850 s on 60 vCPUs (Intel Xeon).", "r²SCAN+rVV10 single point of a slab in our DFT code, 2 runs (54 to 60 atoms): 75 to 367 s each on 16 vCPUs (Intel Xeon)."]}